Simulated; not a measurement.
{"formula": "Sr2MnAsO6", "space_group": "I4/m", "property": "lattice thermal conductivity", "of": {"temperature_K": 300}, "method": {"name": "the phonons' Boltzmann equation with three-phonon, four-phonon and isotope scattering but none by spins, and wave-like tunnelling between branches, on forces from r²SCAN+U", "program": "The DFT code, phono3py 4.13 and FourPhonon 1.3, with our own scripts for the force constants", "known_error": "In our test of r²SCAN near 300 K on 44 crystals that are bonded in three dimensions, it lay typically 13% above single crystals' measured values and 50% above polycrystals', and one in ten was off by a factor of 2. None of those was a metal or a magnet, or held hydrogen."}, "notes": ["The crystal is taken as perfectly ordered, and any mixing of its elements on one kind of site, as in a solid solution, would usually lower the conductivity, and greatly if their masses differ widely.", "The conductivity is a mean over directions, for the perfect lattice as it is at 0 K, whether or not that survives to this temperature.", "The force constants were fitted to the forces in 128 randomly displaced supercells, with Born charges found by perturbation theory with PBEsol+U, on the crystal as relaxed in that, with a U of 3.9 eV on Mn.", "The forces are those of the ferromagnetic state that was calculated, at 0 K. Heat that the spins carry is left out, and so is their scattering of phonons. That scattering would lower the lattice's part, above all where the spins are disordered. In our test at 300 K, MnF₂, MnO and MnTe, and NiO and Fe₂O₃ with a U, came out at 0.7 to 1.4 times their measured conductivities, but Cr₂O₃ at 3.4 times.", "The strongest bonds set the cubic forces' share, which says little of a loosely held atom.", "The carriers' medians are weighted by the heat that each mode carries, and that of the free path needn't be the product of the other two. These medians follow whichever modes still carry the heat, so more scattering can raise them.", "Branches are counted from the lowest at each wavevector.", "The phonons' mesh has 810 wavevectors, and a listed mode's share of the heat is that of all its equivalent wavevectors together. The modes nearest Γ also stand for the longer waves that the mesh misses, so their shares, and those of the lowest frequencies, depend on the mesh.", "Tunnelling between branches is in the conductivity, and is left out of the shares of the heat and of the medians.", "An element's sites are numbered in the order in which the structure lists them.", "The heat capacity and the diffusivity too are the vibrations' alone.", "Wavevectors q are in the reciprocal axes of the conventional cell.", "The remaining notes are on the crystal's structure and ground state.", "In our tests on oxides, the gap in r²SCAN with a U missed measured ones by 0.5 eV on average, and was about as often too wide as too narrow.", "r²SCAN+U can choose the wrong magnetic order, or give one to a crystal that really has none."], "values": {"conductivity_W_per_m_K": 5.3, "conductivity_by_axis_W_per_m_K": {"a": 6.0, "b": 6.0, "c": 3.9}, "isotopically_pure_conductivity_W_per_m_K": 5.3, "conductivity_in_100_nm_grains_W_per_m_K": 4.1, "conductivity_by_axis_within_one_100_nm_grain_W_per_m_K": {"a": 4.7, "b": 4.7, "c": 3.0}, "frequency_below_which_heat_is_carried_in_100_nm_grains_cm-1": {"50%": 101, "90%": 285}, "percent_of_heat_by_the_lowest_three_branches_in_100_nm_grains": 58, "lattice_thermal_diffusivity_mm2_per_s": 1.9, "isochoric_heat_capacity_MJ_per_m3_K": 2.87, "heat_carriers": {"median_free_path_nm": 18, "median_speed_km_per_s": 3.3, "median_lifetime_ps": 5.3, "percent_of_heat_capacity_that_carries_half_the_heat": 1.0}, "frequency_below_which_heat_is_carried_cm-1": {"50%": 82, "90%": 235}, "percent_of_heat_by_frequency_cm-1": {"0 to 50": 20, "50 to 100": 41, "100 to 150": 12, "150 to 200": 11, "200 to 250": 7, "250 to 300": 2, "300 to 350": 2, "350 to 400": 1, "over 400": 4}, "percent_of_heat_by_branch": {"1": 18, "2": 26, "3": 23, "4": 2, "5": 2, "6": 2, "7 to 30": 27}, "modes_that_carry_the_most_heat": [{"branch": 3, "at": "q = (1/9, 0, 0)", "equivalent_wavevectors": 4, "frequency_cm-1": 51, "speed_km_per_s": 7.2, "lifetime_ps": 20, "percent_of_heat": 6.6}, {"branch": 3, "at": "q = (1/9, 0, 1/5)", "equivalent_wavevectors": 8, "frequency_cm-1": 71, "speed_km_per_s": 6.2, "lifetime_ps": 8.4, "percent_of_heat": 3.9}, {"branch": 2, "at": "q = (1/9, 0, 0)", "equivalent_wavevectors": 4, "frequency_cm-1": 29, "speed_km_per_s": 4.0, "lifetime_ps": 34, "percent_of_heat": 3.4}, {"branch": 3, "at": "q = (1/9, 1/9, 0)", "equivalent_wavevectors": 4, "frequency_cm-1": 69, "speed_km_per_s": 6.6, "lifetime_ps": 12, "percent_of_heat": 3.0}, {"branch": 2, "at": "q = (1/9, 0, 1/5)", "equivalent_wavevectors": 8, "frequency_cm-1": 43, "speed_km_per_s": 3.8, "lifetime_ps": 16, "percent_of_heat": 2.8}, {"branch": 1, "at": "q = (1/9, 0, 0)", "equivalent_wavevectors": 4, "frequency_cm-1": 27, "speed_km_per_s": 3.8, "lifetime_ps": 28, "percent_of_heat": 2.5}, {"branch": 2, "at": "q = (1/9, 1/9, 0)", "equivalent_wavevectors": 4, "frequency_cm-1": 45, "speed_km_per_s": 4.4, "lifetime_ps": 22, "percent_of_heat": 2.3}, {"branch": 2, "at": "q = (1/9, 1/9, 1/5)", "equivalent_wavevectors": 8, "frequency_cm-1": 55, "speed_km_per_s": 4.1, "lifetime_ps": 12, "percent_of_heat": 2.2}], "heat_capacity_weighted_anharmonic_linewidth_percent_of_frequency": 2.6, "cubic_forces_at_classical_thermal_displacements_percent_of_harmonic": 14, "four_phonon_percent_of_heat_carrying_phonons_scattering": 10, "tunnelling_percent_of_conductivity": 9}, "structure": {"cell": {"a": 5.341, "c": 8.052}, "sites": [["Sr", "4d", 0, 0.5, 0.25], ["Mn", "2a", 0, 0, 0], ["As", "2b", 0, 0, 0.5], ["O", "4e", 0, 0, 0.2766], ["O", "8h", 0.2251, 0.2824, 0]], "relaxed_in": "r²SCAN+U (U = 1.7 eV on Mn)", "starting_structure": "a calculated one from the Alexandria database"}, "ground_state": {"method": "r²SCAN+U", "program": "dft", "energy_above_hull_meV_per_atom": 99, "magnetic_order": "ferromagnetic"}, "notes_on_the_results": {"notes": ["The conductivity would be 11% higher without four-phonon scattering, and 1% lower in the relaxation-time approximation.", "Our own correction for the longest sound waves, which phono3py's mesh samples poorly, gives 12% of the conductivity.", "The grains' walls are taken to scatter every phonon. The conductivity in grains includes 0.47 W/(m K) of tunnelling, which was calculated again with the walls' scattering added to the modes' widths. The values by axis within one grain include tunnelling.", "Tunnelling isn't calculated again for the mean values without four-phonon scattering and with one isotope of each element, but is held at 0.47 W/(m K).", "By the fitted force constants, the lowest optical mode at Γ is 113 cm⁻¹, with 95% of its kinetic energy on O (55% on O2 and 40% on O1); and the lowest mode of the waves that double the cell, at q = (1/2, 0, 1/2), is 97 cm⁻¹, with 65% of its kinetic energy on Sr, 20% on O (15% on O2) and 15% on As. A mode can be low because its atoms are heavy, so these shares needn't show which atom is held most loosely.", "A separate calculation of its harmonic spectrum, by frozen waves, found no imaginary mode at its own wavevectors.", "The remaining notes are on the crystal's structure and ground state.", "The gap depends on the magnetic order: on the k-points of the final runs in r²SCAN+U, an order with opposed spins at +11.3 meV per Mn has a gap about 0.5 eV wider than the given order's."]}, "run_times": {"this_property": ["Drawing of randomly displaced supercells: 1 s on 4 vCPUs (AMD EPYC).", "r²SCAN+U single point, 128 runs (spin-polarised): from 10 s (30 atoms, 18 k-points) to 63 s (50 atoms, 30 k-points) on 16 vCPUs (Intel Xeon), summing to 55 min.", "r²SCAN+U single point, 4 runs (30 atoms, 12 k-points, spin-polarised): 38 to 40 s each on 4 vCPUs (Intel Xeon), summing to 2.6 min.", "PBEsol+U single point, 6 runs (10 atoms, spin-polarised): from 6 s (4×4×4 k-mesh, light settings) to 19 s (8×8×8 k-mesh) on 4 vCPUs (Intel Xeon), summing to 67 s.", "PBEsol+U search for the lowest filling of the orbitals, 2 runs (10 atoms, 3×3×3 k-mesh, spin-polarised, light settings): 4 to 5 s each on 4 vCPUs (Intel Xeon).", "PBEsol+U relaxation (10 atoms, 6×6×6 k-mesh, spin-polarised, 6 steps): 10 s on 16 vCPUs (Intel Xeon).", "PBEsol+U single point with band energies (10 atoms, 300 k-points, bands at 150 k-points, spin-polarised): 10 s on 16 vCPUs (Intel Xeon).", "PBEsol+U single point with band energies, 2 runs (10 atoms, 300 k-points, spin-polarised): 16 s (bands at 23 k-points) and 16 s (bands at 15 k-points) on 4 vCPUs (Intel Xeon).", "PBEsol+U DFPT permittivity and Born charges with their ground state (10 atoms, 6×6×6 k-mesh, further k-points of its own for the field's response, spin-polarised): 23 s on 16 vCPUs (Intel Xeon).", "phono3py and FourPhonon, phonon Boltzmann transport with three-phonon scattering and randomly sampled four-phonon processes, after a fit of force constants to given forces (10 atoms, 810 three-phonon q-points): 3.2 min on 16 vCPUs (AMD EPYC).", "Together these used 16 vCPU-hours."]}}